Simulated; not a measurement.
{"formula": "HfNi2P2", "space_group": "P-3m1", "property": "electron–phonon coupling and superconductivity", "method": {"name": "An attempt at harmonic phonons and their coupling to the electrons by linear response in r²SCAN, without spin–orbit coupling, and then at the isotropic Eliashberg equations, with an assumed μ* of 0.13, the conventional value (arXiv:cond-mat/9604124), which we take at the phonons' root mean square energy", "program": "dft", "known_error": "In our tests on 39 superconductors it gave 0.3 to 5.5 times the measured transition temperature, and typically 1.3 times, on 20 its λ was typically 1.5 times the value inferred from experiment, and a few metals that hardly superconduct, or don't, got transitions of up to 12 K."}, "notes": ["The DFT code relaxed the crystal again in r²SCAN, where its volume is the same. Linear response gave its harmonic phonons and their coupling to the electrons, on a mesh that stands for a supercell 11 Å wide. The electrons' smearing of 0.4 eV, with which the phonons were calculated, can hide a weak charge-density wave. For the sums over the Fermi surface, the phonons and their coupling were interpolated onto a much denser mesh.", "Spin fluctuations are left out, and if they are strong here they would lower the transition, or remove it.", "In our test, V and two compounds of Ni got three to five times their measured transitions, and other crystals that are rich in V, Cr or Ni may too."], "caution": "Some of these results are doubtful; see the notes after them.", "structure": {"cell": {"a": 3.69, "c": 5.977}, "sites": [["Hf", "1a", 0, 0, 0], ["Ni", "2d", "1/3", "2/3", 0.3616], ["P", "2d", "1/3", "2/3", 0.7371]], "relaxed_in": "r²SCAN", "starting_structure": "a calculated one from the Alexandria database"}, "values": {"electron_phonon_coupling_lambda": null, "superconducting_temperature_K": null}, "ground_state": {"method": "r²SCAN", "program": "dft", "energy_above_hull_meV_per_atom": 10, "magnetic_order": "antiferromagnetic", "kind_of_order_is_decided_in_this_method": false}, "notes_on_the_results": {"notes": ["No value is given. The ground state has moments, which a run in PBEsol didn't keep, and this calculation is of the crystal without them.", "The run's numbers follow all the same. They may be far off.", "Coupling: λ = 0.56, with 0.85 states per eV per atom at r²SCAN's Fermi level. The density of states is averaged over much less than 0.1 eV, and a mean over that range differs from it. The phonons that couple have a logarithmic mean of 19.3 meV and a root mean square of 25.3 meV, so λ⟨ω²⟩ = 358 meV². That product goes inversely as the mass of the atoms that move, so it weighs light atoms most, and compares the strength of scattering only between crystals of like masses. The highest phonon is 49.2 meV.", "Phonons under 18.5 meV give half of λ. By wavevector, the 39% of the zone that couples most strongly gives half. The three lowest of the 15 branches give 27%. By the atoms that move, Hf gives 0.14, Ni gives 0.28 and P gives 0.14.", "Transition: the isotropic Eliashberg equations give 2.4 K with an assumed repulsion of μ* = 0.13 at the phonons' root mean square energy, 3.8 K with 0.10 and 1.4 K with 0.16. McMillan's formula gives 2.8 K, and Allen and Dynes's 2.8 K.", "The anisotropic equations, which let the gap vary over the Fermi surface as it can in a clean crystal, and follow the density of states away from the Fermi level, give 2.9 K. At a quarter of that temperature, the middle 90% of the states at the Fermi level have gaps of 0.33 to 0.53 meV, a spread of 47% of their mean.", "The coupling makes the electrons 1 + λ = 1.56 times as heavy, and with that their heat capacity over the temperature is γ = 15.64 mJ/(mol K²) per formula unit. The bands alone give a plasma energy of E = 5.4 eV and a Fermi speed of v = 0.43 × 10⁶ m/s, in the mean over directions. Without defects, the London penetration depth is then ħc√(1 + λ)/E = 46 nm. Mitrović's fit gives a superconducting gap of Δ = 0.371 meV for the isotropic transition, and so a coherence length of ħv/(πΔ(1 + λ)) = 155 nm.", "With an eighth of the points on the mesh for the Fermi surface, λ comes out within 1%, and the transition within 0.1 K. The full mesh's density of states is within 3% of the converged one. The phonons' own mesh wasn't refined. At q = (0.5, 0, 0) and q = (0.5, 0, 0.5) in the reciprocal axes of the cell that is given, where a distortion would double the primitive cell, the phonons are merely interpolated, so an instability there could be missed.", "The remaining notes are on the crystal's structure and ground state.", "The magnetic order is undecided, since the lowest states are too close to rank with confidence. Only some starts reach its moments, and DFT often gives such a metal moments that the real one lacks, so this one's may not be real."]}, "run_times": {"this_property": ["r²SCAN single point, 2 runs (5 atoms): 3 s (144 k-points) and 7 s (1,521 k-points) on 4 vCPUs (AMD EPYC).", "r²SCAN relaxation (5 atoms, 700 k-points, 6 steps): 8 s on 4 vCPUs (AMD EPYC).", "r²SCAN DFPT electron–phonon coupling with its ground state, Boltzmann resistivity and Eliashberg equations (5 atoms, 486 k-points, 18-point q-mesh, 9,216-point fine k- and q-mesh): 5.1 min on 60 vCPUs (Intel Xeon).", "Together these used 5.2 vCPU-hours."]}}